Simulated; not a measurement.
{"formula": "Y3Pt", "space_group": "Pnma", "property": "electric field gradients and quadrupole couplings", "method": {"name": "r²SCAN", "program": "dft", "known_error": "These runs use the DFT code's usual PAW data, as the ground state did."}, "notes": ["The gradients are for atoms at rest. Vzz is the tensor's principal value of largest size. A site's number counts its element's sites in the structure's order.", "Spin–orbit coupling is left out, which can move the gradients at and beside Pt. In our tests it moved some heavy elements' by next to nothing, and Bi's in Bi₂Se₃ by over half.", "We haven't compared a gradient at Pt with measurement, so the known error doesn't cover it.", "The gradients are those of the magnetic state, whose order, uneven filling of the orbitals or slight distortion can give a site a gradient or an asymmetry that the structure's symmetry forbids. Where it makes a site's atoms differ, the largest is given."], "caution": "Some of these results are doubtful; see the notes after them.", "values": {"sites": {"Y1": {"Vzz_1e21_V_per_m2": -5.8, "asymmetry": 0.03}, "Y2": {"Vzz_1e21_V_per_m2": 4.69, "asymmetry": 0.64}, "Pt": {"Vzz_1e21_V_per_m2": 31.0, "asymmetry": 0.58, "Vzz_axis": "along a"}}}, "structure": {"cell": {"a": 7.088, "b": 9.77, "c": 6.479}, "sites": [["Y", "4c", 0.03, 0.25, 0.1381], ["Y", "8d", 0.1729, 0.064, 0.6799], ["Pt", "4c", 0.3825, 0.25, 0.9466]], "relaxed_in": "r²SCAN", "starting_structure": "a calculated one from the Materials Project"}, "ground_state": {"method": "r²SCAN", "program": "dft", "energy_above_hull_meV_per_atom": 0, "magnetic_order": "ferromagnetic"}, "notes_on_the_results": {"notes": ["By Löwdin's projections in the DFT code, Pt's d orbitals hold 8.98 electrons, and dxy + dx²−y² − (dxz + dyz)/2 − dz² is +0.02, with z along the axis of Vzz. These counts move charge from anions to cations, so they compare only between sites with like neighbours, and to about 0.03 electron. A positive imbalance makes Vzz more positive, but uneven p orbitals, which aren't counted, often outweigh it.", "The gradient at Pt is what is left of large parts that cancel.", "At Y1 and Y2, a coarser mesh of k-points may change the gradient by up to a quarter, or by 0.04 × 10²¹ V/m² where it is small.", "The remaining notes are on the crystal's structure and ground state.", "DFT often gives a metal weak moments that the real one lacks, so this one's may not be real."]}, "run_times": {"this_property": ["r²SCAN single point with electric field gradients (16 atoms, 420 k-points, spin-polarised): 4.8 min on 16 vCPUs (Intel Xeon).", "r²SCAN single point with electric field gradients on a coarser k-mesh as a check (16 atoms, 200 k-points, spin-polarised): 72 s on 16 vCPUs (Intel Xeon).", "r²SCAN single point (16 atoms, 200 k-points, spin-polarised): 72 s on 16 vCPUs (AMD EPYC).", "Together these used 1.9 vCPU-hours."]}}